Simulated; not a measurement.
{"formula": "Hf2Cr3Al", "space_group": "R-3m", "property": "magnetocrystalline anisotropy and orbital moments", "method": {"name": "r²SCAN with spin–orbit coupling, in the projected form, by second variation, summed by tetrahedra, without the spins' canting", "program": "dft", "known_error": "On 20 ferromagnetic metals in our tests, given their measured structures and orders, it had the measured easy direction for 16 and the anisotropy constant within a factor of two for 10, but another order can reverse its sign. r²SCAN has no unique form for spins that can tilt. On 60 random magnets with small cells, in the DFT code but with smearing, older PAW data and coarser k-meshes, the spin–orbit part in its multicollinear form, which we trust less, differed from the projected form's by a median of 21%, and had the other sign for 6."}, "notes": ["With so heavy an element, second variation can be a third off a self-consistent result.", "The anisotropy is for 0 K, and includes the dipolar energy. We haven't tested the orbital moments against measurements.", "The remaining notes are on the crystal's structure and ground state.", "r²SCAN puts the magnetic metals Cr, Fe and Co too low in energy beside many of their compounds, so one that has been made can seem unstable, most of all where that element is among its competing phases.", "A non-collinear magnetic order, of which none was calculated, may be lower.", "r²SCAN can give a metal moments that are too large, or that the real one lacks, and can choose the wrong order.", "r²SCAN's large moments on Cr made several metals' volumes over 5% too large in our tests."], "caution": "The crystal's structure or ground state is in some doubt; see the notes after the results.", "values": {"anisotropy_constant_MJ_per_m3": 2.76, "anisotropy_energy_meV_per_magnetic_atom": 0.58, "easy_axis": "[0.50 1 −0.71]", "hard_axis": "a", "direction_is_clear_of_the_k_point_error": true, "orbital_moments_μB": {"spins along [0.50 1 −0.71]": {"Hf": -0.008, "Cr": -0.041}, "spins along [0.50 1 0.17]": {"Hf": -0.006, "Cr": -0.047}}}, "structure": {"cell": {"a": 5.195, "c": 12.933}, "sites": [["Hf", "6c", 0, 0, 0.3787], ["Cr", "9d", 0.5, 0, 0.5], ["Al", "3a", 0, 0, 0]], "relaxed_in": "r²SCAN", "starting_structure": "a calculated one from the Alexandria database"}, "ground_state": {"method": "r²SCAN", "program": "dft", "energy_above_hull_meV_per_atom": 115, "magnetic_order": "antiferromagnetic"}, "notes_on_the_results": {"notes": ["In the calculated order, spins are opposed in 2/3 of the Cr–Cr pairs at 2.60 Å. The real crystal's pattern can be another.", "Spin–orbit coupling is added to the collinear state by second variation. In r²SCAN the spin moments within atomic spheres are Hf ±0.04; Cr ±2.70 and ±2.63 μB.", "The easiest direction is [0.50 1 −0.71]. Spins along [0.50 1 0.17] cost 0.58 meV per magnetic atom more, and along a, the hardest, 0.60. The barrier between the first two is K = 2.76 MJ/m³, to within about 0.08 from the k-points and how they are summed. The order has less symmetry than the crystal, and this is for the domain whose spins are reversed by the shortest step along [110] and kept by that along a.", "In meV per magnetic atom, the energy along [0.50 1 0.17] less that along [0.50 1 −0.71] is made of +0.53 from spin–orbit coupling in second variation with smearing, +0.03 from removing the smearing and +0.01 from the dipolar fields between the atoms (without a sample's shape). Half the change in each element's spin–orbit energy is Hf +0.44, Cr +0.09, Al +0.00. That splits what two elements cause together equally between them, and would add up to the first part if second order were exact.", "Orbital moments are means over a site's atoms, projected on orthogonalised (Löwdin) atomic orbitals, in second variation, and positive where parallel to the atom's spin.", "The dipolar part is summed over the spin density of the run without spin–orbit coupling. It leaves out each atom's field on itself, taking an atom to be all the points that lie nearest to it.", "In its projected form, r²SCAN sees the spin density only along the direction that is being tested, so a tilt of the spins away from that direction has no exchange field. Symmetry lets the spins cant when they lie along some of these directions. The projected form leaves out the energy of that canting, which can exceed the whole anisotropy, and reverse its sign.", "The finest k-mesh has 1,600 points. The directions' energies are summed on it by tetrahedra, which have no smearing but converge more slowly with the k-mesh. The density, the spin and orbital moments and the elements' shares have a Gaussian smearing of 0.1 eV. The PAW data and the cutoff, of 528 eV, are the defaults of the DFT code.", "The remaining notes are on the crystal's structure and ground state.", "In its magnetic order, a distortion strains the crystal by up to 1.8% and shifts atoms by up to 0.08 Å, which is averaged out in the structure that is given."]}, "run_times": {"this_property": ["r²SCAN single point (12 atoms, 200 k-points, spin-polarised): 2.0 min on 8 vCPUs (Intel Xeon).", "NumPy and SciPy, dipolar sum over the spin density: 5 s on 8 vCPUs (Intel Xeon).", "r²SCAN single point with force-theorem magnetic anisotropy, continued from the converged state (12 atoms, 200 k-points, 1,600-point k-mesh for the non-self-consistent bands, spin-polarised): 14 min on 8 vCPUs (Intel Xeon).", "Together these used 2.1 vCPU-hours."]}}